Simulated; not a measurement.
{"formula": "Co7Sb2O12", "space_group": "C2", "property": "band gap and magnetic moments under pressure", "method": {"name": "r²SCAN+U (U = 2.3 eV on Co), from cells of slightly less and more volume with the shape and atoms relaxed, at 0 K", "program": "dft", "known_error": "In our tests of r²SCAN on nine mostly stiff crystals without moments, the gap's dE/d ln V was on average 1.0 eV from the measured one and its dE/dP 7 meV per GPa, though a soft crystal's error per GPa can be many times that, and those tests say nothing of a magnet's slopes."}, "notes": ["The slopes leave out spin–orbit coupling, which can change them.", "The remaining notes are on the crystal's structure and ground state.", "In our tests on oxides, the gap in r²SCAN with a U missed measured ones by 0.5 eV on average, and was about as often too wide as too narrow.", "r²SCAN+U can choose the wrong magnetic order, or give one to a crystal that really has none."], "caution": "Some of these results are doubtful; see the notes after them.", "values": {"gap_slope_with_pressure_meV_per_GPa": 7.3, "gap_slope_with_log_volume_eV": -1.15, "least_direct_gap_slope_with_log_volume_eV": -0.74, "log_moment_slope_with_log_volume": 0.11, "hydrostatic_bulk_modulus_GPa": 158}, "structure": {"cell": {"a": 10.448, "b": 6.099, "c": 15.001, "beta": 90.26}, "sites": [["Co", "2a", 0, 0, 0], ["Co", "2b", 0, 0.4791, 0.5], ["Co", "4c", 0.0042, 0.5038, 0.1302], ["Co", "4c", 0.0838, 0.2469, 0.339], ["Co", "4c", 0.1584, 0.0043, 0.5415], ["Co", "4c", 0.1618, 0.4924, 0.6614], ["Co", "4c", 0.1685, 0.9866, 0.8015], ["Co", "4c", 0.2495, 0.249, 0.9996], ["Sb", "4c", 0.0856, 0.741, 0.3387], ["Sb", "4c", 0.1701, 0.0031, 0.1656], ["O", "4c", 0.0075, 0.511, 0.2637], ["O", "4c", 0.0171, 0.9813, 0.2526], ["O", "4c", 0.0686, 0.7358, 0.5874], ["O", "4c", 0.0755, 0.2613, 0.587], ["O", "4c", 0.0891, 0.2277, 0.0903], ["O", "4c", 0.0923, 0.7752, 0.0891], ["O", "4c", 0.1627, 0.5064, 0.4107], ["O", "4c", 0.1655, 0.9813, 0.4067], ["O", "4c", 0.1676, 0.9981, 0.9287], ["O", "4c", 0.1775, 0.4969, 0.9105], ["O", "4c", 0.2381, 0.7629, 0.2517], ["O", "4c", 0.2436, 0.2188, 0.2503]], "relaxed_in": "r²SCAN+U (U = 2.3 eV on Co)", "starting_structure": "a calculated one from the Materials Project"}, "ground_state": {"method": "r²SCAN+U", "program": "dft", "energy_above_hull_meV_per_atom": 0, "band_gap_eV": 1.2, "band_gap_with_spin_orbit_eV": 1.19, "magnetic_order": "ferrimagnetic"}, "notes_on_the_results": {"notes": ["With 2% less and more volume (steps of 0.02 in ln V), and the shape and atoms relaxed, in the same magnetic order, the pressure changes by +3.30 and −3.01 GPa, which is a bulk modulus of 158 GPa. Each 1% of volume changes a by 0.37%, b by 0.32% and c by 0.32%, and the angles too.", "The r²SCAN+U gap changes by +24 meV when squeezed and by −22 meV when stretched, so dE/d ln V is −1.15 eV and dE/dP is 7.3 meV per GPa.", "The least direct gap changes by +16 meV when squeezed and by −14 meV when stretched, so its dE/d ln V is −0.74 eV and its dE/dP is 4.7 meV per GPa.", "The integral of the spin density's size, which is 0.96 μB per atom, changes by −0.22% when squeezed and by +0.21% when stretched, so d ln m/d ln V is 0.11. The net moment doesn't change.", "A slope of under 1 eV in the volume is within the method's error, so even its sign is unsure."]}, "run_times": {"this_property": ["r²SCAN+U relaxation in a fixed cell, 7 runs (42 atoms, 72 k-points, spin-polarised): from 3.4 min (2 steps) to 10 min (4 steps) on 16 vCPUs (Intel Xeon), summing to 40 min.", "r²SCAN+U single point with band energies, 3 runs (42 atoms, 72 k-points, bands at 39 k-points, spin-polarised): 2.4 to 3.5 min each on 16 vCPUs (Intel Xeon), summing to 8.5 min.", "Together these used 13 vCPU-hours."]}}